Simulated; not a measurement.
{"formula": "BaAu2Bi2", "space_group": "I4/mmm", "property": "orbital make-up of the electronic states", "method": {"name": "r²SCAN+rVV10, with Löwdin's projections of the states", "program": "our DFT code", "known_error": "In our tests on 61 crystals, our DFT code and VASP agreed within 0.05 eV on a centre and 1 point on a share nine times in ten, but another choice of orbitals often changes a share by 10 to 60% of itself, and typically moves a centre by 0.1 eV, or by 0.3 for an early metal's d and 0.7 for a metal's p."}, "notes": ["Our DFT code projects the states on free atoms' orbitals, made orthogonal by Löwdin's method, and our own script averages over energy, so counts and shares are approximate.", "A shell's centre is the mean energy of the middle 80% of its filled states, over all its element's atoms, and its marks are the means around their 10% and 90% points. Its count includes its share of the bonds, so a formally empty shell has one too.", "Energies are from the Fermi level, and states are counted down to −12 eV, or −17 for Ba 5p, Bi 6s and Bi 6p. A shell may have gaps between its marks, so its centre is a mean and needn't be a level. Weight in a distant band can pull a mark far out, and the centre too.", "Densities of states are of both spins, and are converged to about 5%, except beside narrow peaks and in dips. Those at the Fermi level are averaged over about 0.1 eV, so beside a steep edge they take in its tail.", "The rest of the states lies in shells that aren't named, such as most elements' outer s, or in no orbital, as between the atoms. Most metals' empty p shells aren't projected on, so their neighbours' counts and shares take in part of that weight.", "The empty d shell of Ba is projected on for the shares, and not for the counts.", "The d shell of Ba is wide enough to take in part of the neighbours' states, so its weight at the Fermi level can be too high.", "These states are calculated without spin–orbit coupling, which would split Au 5d, Ba 5p and Bi 6p."], "structure": {"cell": {"a": 4.723, "c": 12.77}, "sites": [["Ba", "2a", 0, 0, 0], ["Au", "4e", 0, 0, 0.3962], ["Bi", "4d", 0, 0.5, 0.25]], "relaxed_in": "r²SCAN+rVV10", "starting_structure": "a calculated one from the Alexandria database"}, "values": {"filled_shells": {"Ba 5p": {"electrons_per_atom": 6.0, "centre_eV": -13.81, "lower_mark_eV": -14.0, "upper_mark_eV": -13.5}, "Au 5d": {"electrons_per_atom": 9.7, "centre_eV": -4.36, "lower_mark_eV": -5.4, "upper_mark_eV": -3.0}, "Bi 6s": {"electrons_per_atom": 1.9, "centre_eV": -10.93, "lower_mark_eV": -12.7, "upper_mark_eV": -4.8}, "Bi 6p": {"electrons_per_atom": 3.5, "centre_eV": -2.99, "lower_mark_eV": -6.7, "upper_mark_eV": -0.6}}, "states_at_the_fermi_level_per_eV_per_atom": 0.49, "mean_states_per_eV_per_atom_in_ranges_from_the_fermi_level": {"−1.5 to 0 eV": 0.51, "−0.3 to 0 eV": 0.44, "0 to 0.3 eV": 0.34, "0 to 1.5 eV": 0.28}, "shares_at_the_fermi_level_percent": {"Bi 6p": 59, "Ba 5d": 15, "Au 5d": 10, "Bi 6s": 4, "the rest": 13}, "states_at_the_fermi_level_per_eV_per_atom_of_its_element": {"Ba 5d": 0.37, "Au 5d": 0.12, "Bi 6s": 0.047, "Bi 6p": 0.72}}, "ground_state": {"method": "r²SCAN+rVV10", "program": "our DFT code", "energy_above_hull_meV_per_atom": 34, "magnetic_order": "none"}, "notes_on_the_results": {"notes": ["Within 1.5 eV of the Fermi level the density of states, per eV and atom and averaged over about 0.1 eV, is highest (0.80) at the lower end of that range. Within 1.5 eV of the Fermi level it is lowest (0.23) at +0.90 eV.", "The remaining notes are on the crystal's structure and ground state.", "The crystal lies 34 meV per atom above another structure of this formula, one built by analogy in space group P2_1/m."]}, "run_times": {"this_property": ["Our DFT code, r²SCAN+rVV10 single point with density of states, 2 runs (5 atoms, 8×8×8 k-mesh, 15×15×15 k-mesh for the density of states): 18 to 28 s each on 16 vCPUs (Intel Xeon).", "Of these, the runs added for the analysis of the shells (methods run: r²SCAN+rVV10) used 4.8 vCPU-minutes.", "Of these, the runs added for the analysis of the Fermi level (methods run: r²SCAN+rVV10) used 7.5 vCPU-minutes.", "A calculation may also rest on runs that weren't added for it."]}}